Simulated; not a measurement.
{"material": "Al0.75Sc0.25N with Gd on 12.5% of the cation sites, stress-free", "wanted": "its permittivity, stiffness and piezoelectric constants", "series": ["Al0.75Sc0.25N with 6 X on cation sites, in a cell of 48 formula units, stress-free: the element X changes", "Al0.75Sc0.25N with n Gd on cation sites, in a cell of 48 formula units, stress-free: the number n changes", "Wurtzites with 6 Gd on cation sites, in a cell of 48 formula units, stress-free: the host changes"], "method": "Plane-wave PAW DFT in our DFT code, at 0 K, in a neutral periodic cell of 48 formula units, Al30Sc12Gd6N48, with a smooth cutoff centred at 570 eV (510 in HSE06). Structures were searched with the learned potential PET-MAD, and relaxed on the forces of r²SCAN+rVV10. The cations are in one fixed quasi-random arrangement. The cell's a and c are relaxed, and it keeps its hexagonal shape. The 4f shell of Gd is held in the core. Values in r²SCAN, PBEsol, LDA and HSE06 are each relaxed again in that functional, on its own lattice. Gaps are between the last filled and the first empty level on four k-points that include Γ, after a search for lower electronic states. Optical permittivities and Born charges are by perturbation theory, on k-points that our DFT code refines. The ions' harmonic response, the stiffness and the Berry phases are by finite differences on the k-point (¼, ¼, ¼), and in HSE06 on those four points.", "definitions": "Permittivities are relative and at fixed strain, stiffnesses are at fixed field, and piezoelectric constants are the proper ones. All are those of one domain, with no part from moving walls, hopping defects or a change of phase. Axis 3 is c, from a cation to the anion that it bonds along c, and the tensors are averaged about it. d33f = e33/C33 and e31f = e31 − e33·C13/C33 are a clamped film's, kt² = e33²/(e33² + ε₀·ε33·C33), and the sound speed is the longitudinal one at open circuit. The effective polar frequency is that at which one vibration with all the Born charges' strength would give the ions' part of the permittivity. The shifts are means along axis 3, for a field or a strain along it, and linearity is tested only there. Coordinations are Hoppe's effective ones.", "known_errors": ["Mean errors of r²SCAN+rVV10 against measurements at room temperature, with marks that were set beforehand: undoped wurtzites' stiffness, 5% on 15 values (mark 10%); undoped wurtzites' piezoelectric constants, 17% on 6 values (mark 20%); undoped wurtzites' static permittivity, 8% on 5 values (mark 15%); AlScN's stiffness, 5% on 14 values (mark 10%) and 8% on 6 changes with doping (mark 50%); AlScN's piezoelectric constants e, 10% on 11 values (mark 20%) and 22% on 2 changes with doping (mark 50%); AlScN's piezoelectric constants d, 13% on 7 values (mark 30%); d33 in wurtzite alloys other than AlScN, 57% on 4 values (mark 30%), which misses; their gain in d33, 37% on 6 changes with doping (mark 50%); AlN alloys' coupling, 36% on 7 values (mark 30%) and 65% on 2 changes with doping (mark 50%), which misses; AlN alloys' sound speed, 6% on 5 values (mark 7%) and 20% on 3 changes with doping (mark 50%); AlN alloys' static permittivity, 19% on 8 values (mark 20%); wurtzites' optical permittivity, 12% on 11 values (mark 10%) and 37% on 5 changes with doping (mark 50%), which misses.", "For AlN and its alloys alone, the sizes were off by these amounts: static permittivity −35 to +15% (9 values); constants e −13 to +24% (14 values); constants d −22 to +28% (9 values); coupling −4 to +94% (7 values); stiffness −16 to +14% (19 values); optical permittivity −6 to −3% (3 values).", "Most alloys' measured values are films' or resonators', and laboratories differ by up to about half, so that error may not all be the method's. Strained films, GaN's piezoelectric constants and hosts other than AlN, GaN and ZnO weren't checked against measurements.", "Against denser k-meshes, in three alloys, the semilocal permittivities, stiffnesses and e33 moved by 0.2% at most, and the shears' e by under 2%.", "In 8 polar cells VASP, along our DFT code's patterns of shifts, differed on average by 12.6% in the ions' part of ε33, 1.2% in e33 and 0.3% in C33.", "In 12 nitride alloys, the standard deviation between two or three quasi-random arrangements was 0 to 8% in e33, 1 to 12% in d33f and 0 to 5% in ε33."], "phases": {"wurtzite": {"static_permittivity_33": {"r²SCAN+rVV10": 14.27, "r²SCAN": 14.28, "PBEsol": 15.27, "LDA": 15.05, "HSE06": 14.11}, "static_permittivity_11": {"r²SCAN+rVV10": 10.19, "r²SCAN": 10.22, "PBEsol": 10.74, "LDA": 10.57, "HSE06": 9.97}, "optical_permittivity_33": {"r²SCAN+rVV10": 5.44, "r²SCAN": 5.41, "PBEsol": 5.97, "LDA": 5.92, "HSE06": 5.15}, "optical_permittivity_11": {"r²SCAN+rVV10": 5.22, "r²SCAN": 5.2, "PBEsol": 5.69, "LDA": 5.66, "HSE06": 4.95}, "e33_C_per_m2": {"r²SCAN+rVV10": 2.46, "r²SCAN": 2.37, "PBEsol": 2.62, "LDA": 2.75, "HSE06": 2.47}, "e31_C_per_m2": {"r²SCAN+rVV10": -0.74, "r²SCAN": -0.71, "PBEsol": -0.76, "LDA": -0.8, "HSE06": -0.72}, "e15_C_per_m2": {"r²SCAN+rVV10": -0.31, "r²SCAN": -0.29, "PBEsol": -0.3, "LDA": -0.32, "HSE06": -0.29}, "d33_pm_per_V": {"r²SCAN+rVV10": 21.7, "r²SCAN": 20.4, "PBEsol": 27.7, "LDA": 28.6, "HSE06": 21.9}, "d31_pm_per_V": {"r²SCAN+rVV10": -8.4, "r²SCAN": -7.9, "PBEsol": -10.5, "LDA": -10.9, "HSE06": -8.4}, "d15_pm_per_V": {"r²SCAN+rVV10": -3.4, "r²SCAN": -3.1, "PBEsol": -3.5, "LDA": -3.6, "HSE06": -3.1}, "d33f_pm_per_V": {"r²SCAN+rVV10": 11.69, "r²SCAN": 11.24, "PBEsol": 13.89, "LDA": 14.03, "HSE06": 11.86}, "e31f_C_per_m2": {"r²SCAN+rVV10": -2.21, "r²SCAN": -2.09, "PBEsol": -2.48, "LDA": -2.64, "HSE06": -2.21}, "thickness_coupling_kt2_percent": {"r²SCAN+rVV10": 18.5, "r²SCAN": 17.4, "PBEsol": 21.2, "LDA": 22.5, "HSE06": 19.0}, "C33_GPa": {"r²SCAN+rVV10": 210, "r²SCAN": 211, "PBEsol": 189, "LDA": 196, "HSE06": 208}, "C11_GPa": {"r²SCAN+rVV10": 270, "r²SCAN": 269, "PBEsol": 257, "LDA": 269, "HSE06": 272}, "C12_GPa": {"r²SCAN+rVV10": 144, "r²SCAN": 140, "PBEsol": 141, "LDA": 150, "HSE06": 141}, "C13_GPa": {"r²SCAN+rVV10": 126, "r²SCAN": 123, "PBEsol": 124, "LDA": 131, "HSE06": 125}, "C44_GPa": {"r²SCAN+rVV10": 91, "r²SCAN": 91, "PBEsol": 86, "LDA": 90, "HSE06": 93}, "sound_speed_along_c_km_per_s": {"r²SCAN+rVV10": 7.8, "r²SCAN": 7.79, "PBEsol": 7.52, "LDA": 7.62, "HSE06": 7.79}, "gap_eV": {"r²SCAN+rVV10": 3.42, "r²SCAN": 3.45, "PBEsol": 2.99, "LDA": 2.96, "HSE06": 4.26}, "lattice_constants_A": {"r²SCAN+rVV10": [3.323, 5.058], "r²SCAN": [3.326, 5.076], "PBEsol": [3.328, 5.035], "LDA": [3.304, 4.982], "HSE06": [3.326, 5.058]}, "what_explains_them_in_r²SCAN+rVV10": {"c_over_a": 1.522, "mean_u": 0.3974, "least_and_most_buckling_of_a_column_A": [0.29, 0.66], "volume_per_cation_site_A3": 24.18, "density_g_per_cm3": 4.241, "by_element": {"Al": {"coordination": 3.9, "bond_A": 1.913, "bader_charge_e": 2.49, "born_charge_11_33_e": [2.65, 2.77], "shift_against_N_pm_per_MV_per_cm": 0.3, "shift_against_N_pm_per_percent_of_strain": 0.98}, "Gd": {"coordination": 4.1, "bond_A": 2.247, "bader_charge_e": 1.87, "born_charge_11_33_e": [3.15, 3.43], "shift_against_N_pm_per_MV_per_cm": 0.44, "shift_against_N_pm_per_percent_of_strain": 1.98}, "Sc": {"coordination": 4.0, "bond_A": 2.093, "bader_charge_e": 1.88, "born_charge_11_33_e": [3.04, 3.32], "shift_against_N_pm_per_MV_per_cm": 0.54, "shift_against_N_pm_per_percent_of_strain": 2.44}, "N": {"coordination": 3.6, "bond_A": 1.962, "bader_charge_e": -2.26, "born_charge_11_33_e": [-2.81, -2.99]}}, "largest_shear_stress_that_the_held_shape_leaves_GPa": 0.6, "effective_polar_frequency_11_33_per_cm": [569, 453], "ions'_part_of_the_permittivity_33": {"linear": 8.83, "between fields of ±1 MV/cm": 8.81}, "with_the_ions_clamped": {"e33_C_per_m2": -0.53, "C33_GPa": 353}, "ions'_part_of_e33_C_per_m2": {"linear": 2.99, "between strains of ±0.5%": 3.0}}}}, "changes": {"from": "AlN with Sc on 25% of the cation sites, stress-free", "the wurtzite phase's static permittivity along c": {"r²SCAN+rVV10": 2.3, "r²SCAN": 2.3, "PBEsol": 2.47, "LDA": 2.47, "HSE06": 2.25, "methods_agree_on_the_sign": "yes"}, "the wurtzite phase's e33, in C/m²": {"r²SCAN+rVV10": 0.21, "r²SCAN": 0.2, "PBEsol": 0.26, "LDA": 0.26, "HSE06": 0.2, "methods_agree_on_the_sign": "yes"}, "the wurtzite phase's d33 with its plane clamped, in pm/V": {"r²SCAN+rVV10": 2.63, "r²SCAN": 2.58, "PBEsol": 3.34, "LDA": 3.19, "HSE06": 2.66, "methods_agree_on_the_sign": "yes"}, "the wurtzite phase's thickness coupling kt², in %": {"r²SCAN+rVV10": 2.4, "r²SCAN": 2.4, "PBEsol": 3.2, "LDA": 3.0, "HSE06": 2.4, "methods_agree_on_the_sign": "yes"}, "the wurtzite phase's C33, in GPa": {"r²SCAN+rVV10": -38, "r²SCAN": -40, "PBEsol": -35, "LDA": -34, "HSE06": -38, "methods_agree_on_the_sign": "yes"}}, "r²SCAN+rVV10_structure_of_the_wurtzite_phase": {"cell_A": [[9.969, 0.0, 0.0], [0.0, 11.511, 0.0], [0.0, 0.0, 10.116]], "fractional_positions": {"Al": "0.0012 0.0020 0.0038; 0.1632 0.2443 0.0180; 0.9923 0.1568 0.2491; 0.1680 0.4127 0.2428; 0.9885 0.0017 0.5019; 0.9972 0.1518 0.7583; 0.0012 0.4888 0.0149; 0.1589 0.9255 0.2584; 0.0060 0.5109 0.5029; 0.1571 0.7592 0.5152; 0.9911 0.6724 0.7613; 0.1590 0.9207 0.7482; 0.3435 0.1656 0.2604; 0.5050 0.4051 0.2647; 0.5141 0.2411 0.5042; 0.3353 0.4974 0.0217; 0.4979 0.7592 0.9986; 0.5094 0.9237 0.2570; 0.5016 0.7550 0.5033; 0.5033 0.9157 0.7467; 0.8419 0.2400 0.0052; 0.6662 0.1626 0.2554; 0.6712 0.0042 0.5042; 0.8293 0.2328 0.5019; 0.6758 0.1560 0.7493; 0.8304 0.7615 0.9998; 0.8290 0.9316 0.2504; 0.6623 0.4997 0.5032; 0.6682 0.6832 0.7612; 0.8390 0.9191 0.7581", "Gd": "0.1608 0.2489 0.4835; 0.1750 0.4182 0.7654; 0.0037 0.6737 0.2362; 0.8398 0.4069 0.7304; 0.6664 0.4994 0.9849; 0.8182 0.7540 0.5015", "Sc": "0.1648 0.7544 0.9765; 0.3257 0.9954 0.0118; 0.4983 0.2483 0.9962; 0.3376 0.9865 0.4824; 0.3331 0.1534 0.7453; 0.4987 0.4157 0.7270; 0.3347 0.6850 0.2425; 0.3379 0.5137 0.4718; 0.3423 0.6758 0.7388; 0.6688 0.9986 0.9916; 0.8327 0.4025 0.2571; 0.6544 0.6695 0.2372", "N": "0.0001 0.0004 0.1921; 0.1677 0.2410 0.2134; 0.9758 0.1536 0.4325; 0.1563 0.4362 0.4330; 0.9969 0.9956 0.6922; 0.1519 0.2319 0.7050; 0.0026 0.1626 0.9519; 0.1709 0.4139 0.9907; 0.0046 0.4832 0.1982; 0.1789 0.7805 0.1774; 0.0129 0.6681 0.4571; 0.1410 0.9147 0.4455; 0.0078 0.5249 0.6887; 0.1504 0.7585 0.7129; 0.9823 0.6546 0.9590; 0.1532 0.9292 0.9336; 0.3343 0.0020 0.2278; 0.5033 0.2467 0.2063; 0.3597 0.1631 0.4488; 0.5150 0.4022 0.4571; 0.3324 0.9785 0.6925; 0.5180 0.2347 0.6937; 0.3192 0.1667 0.9553; 0.4698 0.4150 0.9332; 0.3421 0.4916 0.2162; 0.4974 0.7746 0.1837; 0.3273 0.7014 0.4587; 0.5269 0.9098 0.4435; 0.3408 0.5119 0.6718; 0.5205 0.7615 0.6895; 0.3468 0.6574 0.9577; 0.4923 0.9119 0.9335; 0.6628 0.0067 0.1981; 0.8307 0.2292 0.1931; 0.6682 0.1630 0.4446; 0.8341 0.4137 0.4730; 0.6700 0.9945 0.7003; 0.8382 0.2143 0.6854; 0.6820 0.1723 0.9360; 0.8591 0.3975 0.9579; 0.6566 0.4879 0.2055; 0.8180 0.7747 0.1927; 0.6321 0.6503 0.4392; 0.8291 0.9382 0.4376; 0.6616 0.5251 0.7015; 0.8337 0.7572 0.7233; 0.6644 0.6937 0.9511; 0.8495 0.9182 0.9450"}}, "run_times": ["one phase's search with PET-MAD, and its r²SCAN+rVV10 relaxations in our DFT code, 2 runs (96 atoms): 146 to 253 s each on 8 vCPUs (AMD EPYC).", "r²SCAN+rVV10 relaxations and responses to fields and strains, for 1 phase, in our DFT code (96 atoms): 946 s on 16 vCPUs (AMD EPYC).", "the phases relaxed again in r²SCAN, in our DFT code, with steps from PET-MAD (96 atoms): 48 s on 8 vCPUs (AMD EPYC).", "r²SCAN relaxations and responses to fields and strains, for 1 phase, in our DFT code (96 atoms): 683 s on 16 vCPUs (AMD EPYC).", "the phases relaxed again in PBEsol, in our DFT code, with steps from PET-MAD (96 atoms): 65 s on 8 vCPUs (AMD EPYC).", "PBEsol relaxations and responses to fields and strains, for 1 phase, in our DFT code (96 atoms): 522 s on 16 vCPUs (AMD EPYC).", "the phases relaxed again in LDA, in our DFT code, with steps from PET-MAD (96 atoms): 36 s on 8 vCPUs (AMD EPYC).", "LDA relaxations and responses to fields and strains, for 1 phase, in our DFT code (96 atoms): 314 s on 16 vCPUs (AMD EPYC).", "HSE06 relaxations and responses to fields and strains, for 1 phase, in our DFT code (96 atoms): 150 s on one H200."]}